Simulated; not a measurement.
{"what": "Modifying a surface, as before an etch: OH replaced by Cl, on hydroxylated monoclinic ZrO₂(001), with 7.5 bridging OH per nm²", "coverage": "8 exchanges in the cell, which is 7.5 per nm², or 2 for each (1×1) cell of the unreconstructed face", "series": "The coverage changes, through 1, 2, 4, 6 and 8 in the cell.", "method": "Plane-wave PAW DFT in our DFT code, with a smooth cutoff centred on 570 eV, a Γ-centred 2×2 mesh, a dipole correction, and Gaussian smearing of 0.02 eV, extrapolated to zero. Slabs and gases were relaxed in r²SCAN+rVV10. RPBE, rev-vdW-DF2 and HSE06 are single points on the r²SCAN+rVV10 structures and lattice, and of those only rev-vdW-DF2 has dispersion. The cell keeps the untreated lattice, so a modified layer can be strained. Energies have no zero-point, thermal or spin–orbit terms, and none is a barrier. Each slab's energy had a search for lower electronic states, spin-polarised ones included (a lighter one in HSE06). Each gas is the lowest of a few shapes, in each functional's own lowest spin, which needn't be the measured ground state.", "starting_surface": "Zr₃₂H₁₆O₇₂, over 107.3 Å². The slab was cut from the bulk crystal, with 4 trilayers, of which the lowest is held. Water was split on it, at places that were sought with the learned potential PET-MAD and ranked in r²SCAN+rVV10. Its back has the same ending, which is held too.", "search": "Basin hopping with short anneals, on the learned potentials PET-MAD-XS and PET-MAD-S (1.6), which have no spin, tried 16,334 structures, with the added atoms on the surface, in its bonds and beneath it. From the lowest, 200 more were tried on another learned potential. The lowest structures on like materials and with other added elements were also tried here, first on a learned potential. The surface's own atoms could move, but none was added or lost beyond the exchange, which fixes only the net composition. A structure didn't count if a molecule had come off (but for a hydride that hydrogen bonds hold), if two like added atoms had bonded, if one lay among the held atoms, or if it stood over 6 Å above the starting top. DFT calculated 18 of them and relaxed 6, with PET-MAD-S choosing the optimiser's steps. The lowest in this cell needn't be the real surface's form, nor one that it can reach.", "known_errors": "This surface's values haven't been checked against measurements. On elemental metals, r²SCAN+rVV10 overbound 14 measured adatoms by a mean 12% of their bonds (0.41 eV), and RPBE erred by 5%. Against nine measured enthalpies of reactions among main-group gases, the bare electronic energies were off by a mean 2% (0.16 eV) in r²SCAN+rVV10, 8% in RPBE, 5% in rev-vdW-DF2 and 2% in HSE06. Against four of tungsten's fluorides, which also lack spin–orbit coupling, r²SCAN+rVV10 overbound by a mean 7% (0.9 eV). Removal energies haven't been checked against measurements, and aren't etch rates. They can jump by several eV between coverages, with how well the hole heals. Of about 1,600 whose remaining atoms another calculation also reached, a fifth were over 10% lower with the rest in its lowest known form. RPBE's removal energies can be far below the others'. In one test each on Si, TiN and HfO₂, relaxing the slabs in RPBE at its own volume raised them by 1, 5 and 19% (up to 0.65 eV), which closed under a fifth of that difference. A second search, twice as hard and from another seed, ended over 0.05 eV a cell above or below the first in 3 of 78 plain overlayers, and in 33 of 76 rebuilt layers. Those 33 differed by a median 3% of the mean reaction energy (0.04 eV), and four by over 10%. On the same structures and one k-point, VASP differed from our DFT code by a mean 0.7% in both 173 reaction energies (0.01 eV) and 100 removal energies (0.03 eV).", "lowest_structure_in_r²SCAN+rVV10": "The added atoms lie on the surface, and break none of its back bonds. New bonds among the surface's own atoms: 2 Zr–O.", "reaction_energies_eV (negative is downhill)": [{"reaction": "OH(surface) + HCl(g) → Cl(surface) + H₂O(g)", "mean_from_the_starting_surface": {"r²SCAN+rVV10": 0.06, "RPBE": 0.22, "rev-vdW-DF2": 0.08, "HSE06": 0.13}, "methods_on_its_sign": "they agree", "mean_from_6_to_8_in_the_cell": {"r²SCAN+rVV10": 0.12, "RPBE": 0.54, "rev-vdW-DF2": 0.16, "HSE06": 0.29}}, {"reaction": "OH(surface) + 1/2 Cl₂(g) → Cl(surface) + 1/2 O₂(g) + 1/2 H₂(g)", "mean_from_the_starting_surface": {"r²SCAN+rVV10": 1.58, "RPBE": 1.68, "rev-vdW-DF2": 1.64, "HSE06": 1.77}, "methods_on_its_sign": "they agree"}], "taking_off_an_atom": {"about": "The energy to take one atom of the surface into the gas, alone or with ligands from within 5 Å. PET-MAD-S ranked up to 12 unlike atoms that have enough within that reach, mostly with only their own and the nearest others, and DFT relaxed what the easiest of those left behind. That had no further search, so each value is an upper bound on its reaction's energy in this cell. A lone atom was taken from a modified site. Bonds and moves are net changes, since a like atom can drop into the hole. Only these products were tried.", "from_this_surface": [{"leaves_as": "ZrCl₄(g)", "its_unpaired_electrons_in_r²SCAN+rVV10": 0, "energy_eV": {"r²SCAN+rVV10": 3.29, "RPBE": -1.27, "rev-vdW-DF2": 2.55, "HSE06": 1.21}, "methods_on_the_sign": "they disagree, though the two with dispersion agree", "bonds_cut": {"Zr–O": 4, "Zr–Cl": 6}, "net_bonds_gained_by_the_rest": {"Zr–O": -1}, "its_ligands": "It had 2 of its 4 ligands, and took 2 from other atoms.", "atoms_tried": 4, "largest_move_of_the_rest_Å": 2.21}]}, "the_modified_layer": {"about": "All in r²SCAN+rVV10, as means over each group. For the surface's own atoms, two numbers are the values before and after the modification. Bonds are judged by distance. A back bond joins two of the starting surface's atoms, other than H and terminal groups, and counts as broken once it's 25% longer or another atom has gone into it. ICOHP (more negative for a stronger covalent bond, and not a bond energy) and the bond order ICOBI come from our DFT code's own, still provisional projection, and compare only between bonds of the same elements. Bader's charges are left out where their basins are in doubt. Löwdin's depend on the projection, and show only trends.", "added_atoms": [{"atoms": "8 Cl, bonded to 2 Zr", "height_over_those_Å": 1.85, "Bader_charge_e": -0.68, "Löwdin_charge_e": -0.32, "Cl–Zr": {"length_Å": 2.634, "range_Å": [2.51, 2.84], "ICOHP_eV": -3.0, "ICOBI": 0.48}}], "lowest_and_highest_added_atom_over_the_starting_top_Å": [-0.3, -0.03], "mean_distance_to_the_nearest_like_added_atom_Å": {"Cl": 3.15}, "the_surface's_atoms": [{"atoms": "8 Zr, bonded to 2 Cl of the added atoms", "rise_Å": -0.21, "Bader_charge_e": [2.66, 2.6], "change_of_Löwdin_charge_e": -0.11, "back_bonds_an_atom": {"before": 6.5, "kept": 4.5, "lost_in_the_exchange": 2.0}, "kept_back_bonds": {"to": "O", "length_Å": [2.172, 2.103], "ICOHP_eV": [-3.93, -4.63], "ICOBI": [0.508, 0.618]}}], "broken_back_bonds_in_the_cell": 0}, "levels_eV": {"about": "The edges are the highest filled and lowest empty levels on the mesh, from the vacuum over the top face. The whole slab's are often states of its untreated back, so the upper half's take only levels with a third or more of their weight above about the starting slab's middle, and can jump by 1 eV or more as a level crosses that share. They are a thin slab's, which may be surface states, and aren't the bulk's ionisation energy or electron affinity.", "edges": {"r²SCAN+rVV10": {"before": {"whole_slab": [-7.09, -2.69], "upper_half": [-7.09, -2.69]}, "after": {"whole_slab": [-7.76, -3.86], "upper_half": [-7.76, -3.86]}}, "HSE06": {"before": {"whole_slab": [-7.84, -2.32], "upper_half": [-7.84, -2.32]}, "after": {"whole_slab": [-8.35, -3.49], "upper_half": [-8.35, -3.49]}}}, "rise_of_the_vacuum_level_over_the_held_atoms'_potential": {"r²SCAN+rVV10": 1.01, "RPBE": 1.04, "rev-vdW-DF2": 0.96, "HSE06": 0.96}}, "other_structures": {"others_that_r²SCAN+rVV10_relaxed_to_within_0.01_to_0.2_eV_a_cell": 1, "some_with_other_sites_or_bonds (which needn't be the next lowest)": [{"r²SCAN+rVV10_energy_above_this_one_eV_a_cell": 0.39, "added_atoms": "6 Cl bonded to 2 Zr; 2 Cl bonded to 1 Zr. Broken bonds of the surface's own: 4. New ones: 4."}]}, "structure": {"about": "Relaxed in r²SCAN+rVV10, in Cartesian Å, and without its 80 deepest atoms.", "cell": [[10.255, 0.0, 0.0], [0.0, 10.464, 0.0], [0.0, 0.0, 31.0]], "added": ["Cl 3.30 9.10 13.52", "Cl 8.45 9.11 13.52", "Cl 0.18 3.90 13.45", "Cl 5.31 3.90 13.45", "Cl 2.83 1.81 13.30", "Cl 7.96 1.81 13.30", "Cl 2.61 6.12 13.25", "Cl 7.74 6.13 13.25"], "others": ["O 5.95 9.79 11.86", "O 0.83 9.79 11.84", "Zr 4.19 0.18 11.75", "Zr 9.32 0.18 11.74", "Zr 4.42 5.38 11.61", "Zr 9.54 5.38 11.60", "Zr 6.96 8.11 11.48", "Zr 1.83 8.11 11.48", "O 5.19 7.18 11.32", "O 0.07 7.18 11.32", "Zr 1.72 2.89 11.29", "Zr 6.85 2.89 11.29", "O 0.07 1.84 11.13", "O 5.20 1.83 11.13", "O 6.18 4.76 10.90", "O 1.05 4.76 10.90", "O 3.48 3.90 10.49", "O 8.60 3.90 10.49", "O 3.41 9.22 10.48", "O 8.53 9.22 10.48", "O 2.87 1.26 10.29", "O 8.00 1.25 10.29", "O 3.00 6.51 10.29", "O 8.13 6.51 10.29"]}, "run_times": ["r²SCAN+rVV10 relaxation of the starting surface in our DFT code, with other functionals' single points (120 atoms): 1,897 s on 16 vCPUs (Intel Xeon).", "r²SCAN+rVV10 relaxations of a gas in our DFT code, with other functionals' single points, 6 runs (2 to 5 atoms): 29 to 800 s each on 8 vCPUs (AMD EPYC).", "relaxations with the treatment undone, on the learned potential PET-MAD-S (1.6): 314 s on 16 vCPUs (Intel Xeon).", "HSE06 single points in our DFT code, from r²SCAN+rVV10's states, 2 runs (112 to 120 atoms): 1,622 to 3,671 s each on 32 vCPUs (AMD EPYC 9755, Intel Xeon).", "basin hopping on the learned potentials PET-MAD-XS and PET-MAD-S (1.6), 2 runs (112 atoms): 2,849 to 3,118 s each on 16 vCPUs (AMD EPYC).", "random changes to structures, with no calculation: 8 s on 4 vCPUs (AMD EPYC).", "relaxations with a learned potential, and not DFT, 4 runs (112 atoms): 1 to 19 s each on one shared H100.", "r²SCAN+rVV10 relaxations of a coverage's candidates in our DFT code, with other functionals' single points (112 atoms): 3,350 s on 16 vCPUs (Intel Xeon).", "r²SCAN+rVV10 relaxations of the surfaces that products leave behind, in our DFT code, with other functionals' single points (107 atoms): 527 s on 16 vCPUs (AMD EPYC)."]}